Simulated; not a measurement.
{"formula": "Sr2HfO4", "space_group": "I4/mmm", "property": "doping limits", "method": {"name": "r²SCAN supercells of the charged native defects, at one k-point, corrected for their size, and set against HSE06's band edges", "program": "VASP 6.6.1, with our DFT code for the band edges and the permittivity, and pydefect 0.10.1 for the correction", "known_error": "Where two crystals' limits differed by 0.75 eV or more, the one with the lower value had reached the higher measured carrier density in 26 of 26 p-type pairs, mostly against three oxides, and 36 of 47 n-type ones, and in wide gaps the limits can be too hopeful by 0.7 eV or more."}, "notes": ["The limits are from vacancies of Sr, Hf and O; interstitial Sr, Hf and O; the antisites O on Sr, O on Hf, Sr on O, Hf on O, Hf on Sr and Sr on Hf. Net charges are in brackets, with any spin. With its electrons paired, each is taken at its usual charges, or, if it has none, at growing charges of both signs, up to one that is too great for it, and beyond 4 only as far as its ions' full charges lead. Unpaired electrons are tried where one of those states has a level for them. A listed state needn't be the defect's stable one anywhere in the gap, and at a high charge may include carriers that the host traps beside it. The supercell has 63 atoms, and its images lie 10.8 Å apart. There, at one mean-value k-point, away from Γ, VASP relaxed 74 defect structures with PBEsol, and then, with r²SCAN, each defect's best at each charge that it held. A relaxation stops, often at its first step in the second functional, once it is predicted to gain under 4 meV more in the first or 8 meV in the second, and that gain is counted. One that runs out of steps may have up to 50 meV left. The size correction (after Kumagai and Oba) uses a static permittivity of 16 to 92 by axis.", "A limit is the Fermi level at which the first of these native defects costs nothing, and says nothing of whether a dopant dissolves or is shallow.", "The remaining notes are on the crystal's structure and ground state.", "The gap in r²SCAN is typically 20 to 30% too narrow, by our tests."], "caution": "Some of these results are doubtful; see the notes after them.", "values": {"host_band_gap_eV": 5.27, "p_type_limit_above_valence_band_eV": null, "n_type_limit_below_conduction_band_eV": null, "growth_for_these_limits": "the best for each doping"}, "structure": {"cell": {"a": 4.09, "c": 12.745}, "sites": [["Sr", "4e", 0, 0, 0.3526], ["Hf", "2a", 0, 0, 0], ["O", "4c", 0, 0.5, 0], ["O", "4e", 0, 0, 0.1643]], "relaxed_in": "r²SCAN", "starting_structure": "a calculated one from the Materials Project"}, "ground_state": {"method": "r²SCAN", "program": "our DFT code", "energy_above_hull_meV_per_atom": 25, "magnetic_order": "none"}, "notes_on_the_results": {"notes": ["The perfect crystal gains by a distortion that a defect or a carrier set off in another calculation, so it is probably unstable at 0 K, and these numbers are for the undistorted form.", "Aligned by the mean electrostatic potential, HSE06's valence-band top lies 0.69 eV below r²SCAN's, and its conduction-band bottom 0.33 eV above r²SCAN's, whose gap is 4.25 eV with the supercell's settings. These values leave out spin–orbit coupling, which hardly changes the ground state's gap. HSE06 can make a gap this wide too narrow, and both limits too hopeful. In our tests the limits were up to 0.7 eV too hopeful in main-group oxides and nitrides, and the gaps fell shortest in salts, while those of titanates and a tantalate were about right. The chemical potentials are bounded by the crystal's competing phases, calculated in our DFT code with r²SCAN at 0 K, and by O₂ at 1000 K and 1 bar, with free energies from CODATA and the NIST-JANAF tables. Any lower form of its own formula is ignored. These energies put the crystal 25 meV per atom above its competing phases of other formulas, which is within the functional's error, so it is taken as level with them, which narrows the chemical potentials' range or fixes them.", "p-type limit: not settled, since the whole cell rearranged around one form of Hf on Sr (2+), which might pin first. The structures that did settle put it at 1.04 eV or more, counted from the valence-band top into the gap. With the Fermi level at that value, the O vacancy (2+) costs nothing. This is with chemical potentials, counted from the elements at 0 K, of −4.85 eV for Sr, −10.11 eV for Hf and −1.10 eV for O, in equilibrium with O₂ gas at 1000 K and 1 bar, solid SrO from the Materials Project and solid SrHfO₃ from the Materials Project.", "In that growth, with the Fermi level at the valence-band top, the formation energies, in the order in which the donors would pin it, are −2.08 eV for the O vacancy (2+), −1.58 eV for interstitial Hf (4+), −0.78 eV for Hf on Sr (2+), −1.44 eV for Hf on O (6+), −0.90 eV for Sr on O (4+), −0.16 eV for interstitial Sr (2+), 0.85 eV for Hf on O (5+, spin 1/2), 1.63 eV for Sr on O (3+, spin 1/2), 2.32 eV for interstitial Hf (3+, spin 1/2), 3.80 eV for Hf on O (4+), 1.20 eV for the O vacancy (+, spin 1/2), 5.22 eV for Sr on O (2+), 7.93 eV for Hf on O (3+, spin 1/2), 12.45 eV for Hf on O (2+), 6.46 eV for O on Hf (+, spin 1/2), 9.68 eV for Sr on O (+, spin 1/2) and 17.11 eV for Hf on O (+, spin 3/2). For a lower form of Hf on O (6+) there is only a rough estimate from PBEsol, by which it would pin the Fermi level later. Around the O vacancy (2+), its nearest Hf (at first 2.09 Å away) moves about 0.05 Å outwards, and its nearest Sr (at first 2.40 Å away) moves about 0.2 Å outwards.", "n-type limit: not settled, since the whole cell rearranged around one form of O on Sr (4−), which might pin first. The structures that did settle put it at 0.25 eV or more, counted from the conduction-band bottom into the gap. With the Fermi level at that value, the Sr vacancy (2−) costs nothing. This is with chemical potentials, counted from the elements at 0 K, of 0.00 eV for Sr, −0.41 eV for Hf and −5.95 eV for O, in equilibrium with elemental Sr, solid SrO from the Materials Project and solid SrHfO₃ from the Materials Project.", "In that growth, with the Fermi level at the conduction-band bottom, the formation energies, in the order in which the acceptors would pin it, are −0.50 eV for the Sr vacancy (2−), 0.04 eV for interstitial O (2−), 0.43 eV for the Hf vacancy (4−), 1.15 eV for O on Sr (4−), 3.78 eV for O on Sr (3−, spin 1/2), 4.28 eV for the Hf vacancy (3−, spin 1/2), 6.08 eV for O on Hf (4−), 7.50 eV for Hf on O (4−), 7.00 eV for Hf on O (3−, spin 3/2), 5.27 eV for Sr on O (2−), 5.44 eV for O on Sr (2−), 3.41 eV for interstitial O (−, spin 1/2), 7.24 eV for Hf on O (2−) and 5.30 eV for Sr on O (−, spin 1/2). Where a defect costs more at a greater charge, by these energies it never takes that charge with the Fermi level in the gap. For a lower form of O on Sr (3−, spin 1/2), O on Hf (2−), O on Hf (6−), O on Hf (3−), O on Hf (5−), Sr on Hf (2−), a lower form of Hf on O (2−), a lower form of Hf on O (4−) and Hf on O (−) there is only a rough estimate from PBEsol, by which each would pin the Fermi level later. Around the Sr vacancy (2−), its 9 nearest O (at first 2.40 to 2.90 Å away) move by up to 0.4 Å outwards.", "O on Sr (2+), O on Sr (+) and O on Hf (2+) are left out, since each doesn't hold that charge here, and takes electrons from the valence band or from distant atoms. Sr on O (4−) is left out, since it doesn't hold that charge here, and gives electrons to the conduction band or to distant atoms. Whether a defect holds a charge was tested only in PBEsol or r²SCAN, so a state that is left out might be held with the Fermi level between r²SCAN's band edge and HSE06's. One of the runs for each of O on Hf (+, spin 1/2) and O on Hf (4−) gave no usable energy, so a cheaper form may have been missed.", "The remaining notes are on the crystal's structure and ground state.", "Another structure of this formula, one from the Materials Project in space group P4_2/ncm, lies 13 meV per atom below the crystal."]}, "run_times": {"this_property": ["Our DFT code, r²SCAN single point (7 atoms, 100 k-points): 8 s on 4 vCPUs (AMD EPYC).", "Our DFT code, HSE06 single point with band energies (7 atoms, 75 k-points, bands at 3 k-points): 24 s on 16 vCPUs (AMD EPYC).", "Our DFT code, r²SCAN single point with band energies (7 atoms, 243 k-points, bands at 4 k-points): 8 s on 4 vCPUs (AMD EPYC).", "Our DFT code, r²SCAN DFPT Γ-point phonons, permittivity and Born charges with their ground state (7 atoms, 100 k-points, further k-points of its own for the field's response): 38 s on 4 vCPUs (AMD EPYC).", "pydefect, finite-size charge corrections, 108 runs: 2 to 5 s each on 4 vCPUs, summing to 4.6 min.", "Its runs, timed or not, include those on the perfect crystal, and any on an element, but not those behind its hull of competing phases."]}}